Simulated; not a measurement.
{"series": "Responses to fields and strains: ZrO2 with 4 X on cation sites and 2 anion vacancies, in a cell of 32 formula units, with the dopants filling adjacent cation planes in turn, normal to the polar phase's c axis, stress-free", "what_changes": "the element X", "about": "These values are gathered from the members' own records, and the series may have further members that aren't given here. A pair of members is compared in the methods that have both. The methods disagree on it if two put it in opposite orders, each by more than any stated margin, and it's otherwise too close to tell if one is within that margin. Signs are counted likewise. A percentage is null where the mean size is within the margin. Agreement between methods doesn't show that they're right.", "quantities": [{"quantity": "the polar phase's mean static permittivity", "methods_and_checks": ["DFT, for one domain at 0 K, from structures that the learned potential PET-MAD proposed. Each functional has its own relaxations. Against measurements, the static permittivity of stress-free cells in r²SCAN+rVV10 had errors of −31 to +145% (8 values) in HfO2 and its alloys and −11 to +27% (6 values) in ZrO2 and its alloys."], "members": [{"member": "Al", "note": "In r²SCAN+rVV10, r²SCAN and HSE06 the polar cell lies 25 to 28% of the way from the pure phase to the tetragonal phase, so its piezoelectric constants can be far from an undistorted one's.", "r²SCAN+rVV10": 26.3, "r²SCAN": 26.9, "PBEsol": 27.4, "LDA": 26.4, "HSE06": 26.2}, {"member": "Y", "note": "In every method the polar cell lies 40 to 41% of the way from the pure phase to the tetragonal phase, so its piezoelectric constants can be far from an undistorted one's. The polar phase's ions don't respond linearly to fields of ±1 MV/cm in r²SCAN+rVV10, so its linear values may hold only for much smaller ones.", "r²SCAN+rVV10": 33.0, "r²SCAN": 30.9, "PBEsol": 33.4, "HSE06": 28.8}, {"member": "La", "note": "No value in r²SCAN+rVV10. It distorted past our own limits for counting it as that phase, or changed its variant."}], "agreement": {"margin": 0.3, "all methods": {"on_each_member's_sign": {"agree": 2, "disagree": 0}, "on_each_pair's_order": {"agree": 1, "disagree": 0}}, "r²SCAN against r²SCAN+rVV10": {"on_each_member's_sign": {"agree": 2, "disagree": 0}, "on_each_pair's_order": {"agree": 1, "disagree": 0}, "mean_difference": -0.75, "mean_absolute_difference_as_percent_of_the_mean_size": 4.6, "mean_absolute_difference_in_changes_between_members_as_percent_of_their_mean_size": 40.3}, "PBEsol against r²SCAN+rVV10": {"on_each_member's_sign": {"agree": 2, "disagree": 0}, "on_each_pair's_order": {"agree": 1, "disagree": 0}, "mean_difference": 0.75, "mean_absolute_difference_as_percent_of_the_mean_size": 2.5, "mean_absolute_difference_in_changes_between_members_as_percent_of_their_mean_size": 10.4}, "HSE06 against r²SCAN+rVV10": {"on_each_member's_sign": {"agree": 2, "disagree": 0}, "on_each_pair's_order": {"agree": 1, "disagree": 0}, "mean_difference": -2.15, "mean_absolute_difference_as_percent_of_the_mean_size": 7.3, "mean_absolute_difference_in_changes_between_members_as_percent_of_their_mean_size": 61.2}}}, {"quantity": "the polar phase's e33, in C/m²", "methods_and_checks": ["DFT, for one domain at 0 K, from structures that the learned potential PET-MAD proposed. Each functional has its own relaxations. Signs are for an axis along the polarisation, as counted from the fluorite structure. This quantity wasn't checked against measurements in HfO2 or ZrO2."], "members": [{"member": "Al", "note": "In r²SCAN+rVV10, r²SCAN and HSE06 the polar cell lies 25 to 28% of the way from the pure phase to the tetragonal phase, so its piezoelectric constants can be far from an undistorted one's.", "r²SCAN": -0.94, "PBEsol": -1.15, "LDA": -1.23, "HSE06": -1.11}, {"member": "Y", "note": "In every method the polar cell lies 40 to 41% of the way from the pure phase to the tetragonal phase, so its piezoelectric constants can be far from an undistorted one's. The polar phase's ions don't respond linearly to fields of ±1 MV/cm in r²SCAN+rVV10, so its linear values may hold only for much smaller ones.", "r²SCAN": 0.47, "PBEsol": 0.64, "HSE06": 0.42}, {"member": "La", "note": "No value in r²SCAN+rVV10. It distorted past our own limits for counting it as that phase, or changed its variant."}]}, {"quantity": "the polar phase's d33 with its plane clamped, in pm/V", "methods_and_checks": ["DFT, for one domain at 0 K, from structures that the learned potential PET-MAD proposed. Each functional has its own relaxations. Signs are for an axis along the polarisation, as counted from the fluorite structure. This quantity wasn't checked against measurements in HfO2 or ZrO2."], "members": [{"member": "Al", "note": "In r²SCAN+rVV10, r²SCAN and HSE06 the polar cell lies 25 to 28% of the way from the pure phase to the tetragonal phase, so its piezoelectric constants can be far from an undistorted one's. The polar phase's softest strain has a modulus of 34 GPa in r²SCAN+rVV10, 22 GPa in r²SCAN, 29 GPa in PBEsol, 42 GPa in LDA and 3 GPa in HSE06, so the constants d that involve it are uncertain.", "r²SCAN": -3.23, "PBEsol": -3.12, "LDA": -3.22, "HSE06": -14.96}, {"member": "Y", "note": "In every method the polar cell lies 40 to 41% of the way from the pure phase to the tetragonal phase, so its piezoelectric constants can be far from an undistorted one's. The polar phase's ions don't respond linearly to fields of ±1 MV/cm in r²SCAN+rVV10, so its linear values may hold only for much smaller ones.", "r²SCAN": 1.54, "PBEsol": 2.16, "HSE06": 1.35}, {"member": "La", "note": "No value in r²SCAN+rVV10. It distorted past our own limits for counting it as that phase, or changed its variant."}]}, {"quantity": "the tetragonal phase's mean static permittivity", "methods_and_checks": ["DFT, for one domain at 0 K, from structures that the learned potential PET-MAD proposed. Each functional has its own relaxations. Against measurements, the static permittivity of stress-free cells in r²SCAN+rVV10 had errors of −31 to +145% (8 values) in HfO2 and its alloys and −11 to +27% (6 values) in ZrO2 and its alloys."], "members": [{"member": "Al", "note": "In r²SCAN and HSE06 the tetragonal cell has distorted with the cell's own period, and only 57 to 62% of the Hf and Zr that could have eight bonds keep them. That can halve its permittivity. The other methods are in a less distorted form. In r²SCAN+rVV10 the tetragonal cell would deform if it were wholly free, so its permittivity is only that of a held cell. The other methods weren't tested for that. The tetragonal phase's atoms moved further after its cell was relaxed, which leaves a stress of 0.8 GPa in PBEsol.", "PBEsol": 40.6, "LDA": 44.0, "HSE06": 28.6}, {"member": "Y", "note": "In r²SCAN+rVV10, r²SCAN, PBEsol and HSE06 the tetragonal cell has distorted with the cell's own period, and only 62 to 71% of the Hf and Zr that could have eight bonds keep them. That can halve its permittivity. In r²SCAN+rVV10 the tetragonal cell would deform if it were wholly free, so its permittivity is only that of a held cell. The other methods weren't tested for that. The tetragonal phase's atoms moved further after its cell was relaxed, which leaves a stress of 0.4 GPa in r²SCAN+rVV10 and 0.4 GPa in PBEsol.", "PBEsol": 33.5, "LDA": 30.6, "HSE06": 32.7}, {"member": "La", "note": "In every method the tetragonal cell has distorted with the cell's own period, and only 43 to 52% of the Hf and Zr that could have eight bonds keep them. That can halve its permittivity.", "r²SCAN+rVV10": 33.9, "r²SCAN": 39.6, "PBEsol": 34.6, "LDA": 30.9, "HSE06": 44.4}]}, {"quantity": "the monoclinic phase's mean static permittivity", "methods_and_checks": ["DFT, for one domain at 0 K, from structures that the learned potential PET-MAD proposed. Each functional has its own relaxations. Against measurements, the static permittivity of stress-free cells in r²SCAN+rVV10 had errors of −31 to +145% (8 values) in HfO2 and its alloys and −11 to +27% (6 values) in ZrO2 and its alloys."], "members": [{"member": "Al", "note": "In r²SCAN+rVV10, r²SCAN and HSE06 the monoclinic cell lies 26 to 28% of the way from the pure phase to the tetragonal phase, so its permittivity can be far from an undistorted one's.", "r²SCAN+rVV10": 19.0, "r²SCAN": 19.3, "PBEsol": 19.6, "LDA": 18.6, "HSE06": 18.6}, {"member": "Y", "r²SCAN+rVV10": 18.8, "r²SCAN": 19.3, "PBEsol": 19.7, "LDA": 18.5, "HSE06": 18.6}, {"member": "La", "r²SCAN+rVV10": 22.0, "r²SCAN": 22.8, "PBEsol": 23.4, "LDA": 21.8, "HSE06": 21.9}], "agreement": {"margin": 0.2, "all methods": {"on_each_member's_sign": {"agree": 3, "disagree": 0}, "on_each_pair's_order": {"agree": 2, "disagree": 0, "too_close_to_tell": 1}}, "r²SCAN against r²SCAN+rVV10": {"on_each_member's_sign": {"agree": 3, "disagree": 0}, "on_each_pair's_order": {"agree": 2, "disagree": 0, "too_close_to_tell": 1}, "mean_difference": 0.533, "mean_absolute_difference_as_percent_of_the_mean_size": 2.7, "mean_absolute_difference_in_changes_between_members_as_percent_of_their_mean_size": 15.6}, "PBEsol against r²SCAN+rVV10": {"on_each_member's_sign": {"agree": 3, "disagree": 0}, "on_each_pair's_order": {"agree": 2, "disagree": 0, "too_close_to_tell": 1}, "mean_difference": 0.967, "mean_absolute_difference_as_percent_of_the_mean_size": 4.8, "mean_absolute_difference_in_changes_between_members_as_percent_of_their_mean_size": 25.0}, "LDA against r²SCAN+rVV10": {"on_each_member's_sign": {"agree": 3, "disagree": 0}, "on_each_pair's_order": {"agree": 2, "disagree": 0, "too_close_to_tell": 1}, "mean_difference": -0.3, "mean_absolute_difference_as_percent_of_the_mean_size": 1.5, "mean_absolute_difference_in_changes_between_members_as_percent_of_their_mean_size": 6.2}, "HSE06 against r²SCAN+rVV10": {"on_each_member's_sign": {"agree": 3, "disagree": 0}, "on_each_pair's_order": {"agree": 2, "disagree": 0, "too_close_to_tell": 1}, "mean_difference": -0.233, "mean_absolute_difference_as_percent_of_the_mean_size": 1.2, "mean_absolute_difference_in_changes_between_members_as_percent_of_their_mean_size": 9.4}}}]}